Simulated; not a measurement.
{"formula": "GaN", "space_group": "P6_3mc", "property": "point defect", "of": {"defect": "interstitial Cr"}, "method": {"name": "r²SCAN supercell at one k-point, searched from several starting structures in PBEsol, corrected for its size, and set against HSE06's band edges, with the energies of the states that are stable or nearly so from a larger supercell of 140 atoms", "program": "VASP 6.6.1, with our DFT code for the band edges and the permittivity, and pydefect 0.10.1 for the correction", "known_error": "Twenty-nine levels of Ti to Cu, nearly all in tetrahedral semiconductors, were 0.2 eV from measured ones on average, but both in gaps of over 3.5 eV were 0.8 too high; formation energies were 0.5 eV off for Schottky and Frenkel pairs, nearly all in halides, and a like calculation of neutral oxygen vacancies was 0.8 eV off; those tests had no larger supercell."}, "notes": ["Charges from +4 to 0 were calculated, in a supercell of 72 atoms whose images lie 9.5 Å apart. There, at one mean-value k-point, away from Γ, VASP relaxed 28 defect structures with PBEsol, and then, with r²SCAN, the best at each charge that the defect held. A relaxation stops, often at its first step in the second functional, once it is predicted to gain under 4 meV more in the first or 8 meV in the second, and that gain is counted. One that runs out of steps may have up to 50 meV left. The size correction (after Kumagai and Oba) uses a static permittivity of 9.6 to 10.6 by axis.", "N₂ is taken as no richer than at 1000 K and 1 bar, and all else is at 0 K.", "The remaining notes are on the crystal's structure and ground state.", "The gap in r²SCAN is typically 20 to 30% too narrow, by our tests."], "caution": "Some of these results are doubtful; see the notes after them.", "structure": {"cell": {"a": 3.183, "c": 5.183}, "sites": [["Ga", "2b", "1/3", "2/3", 0], ["N", "2b", "1/3", "2/3", 0.3768]], "relaxed_in": "r²SCAN", "starting_structure": "a calculated one from the Materials Project"}, "values": {"host_band_gap_eV": 3.2, "stable_charges": [3, 2, 1, 0], "further_charges_may_be_stable": true, "transition_levels": [{"charges": "+3/+2", "above_valence_band_eV": 1.62, "below_conduction_band_eV": 1.58}, {"charges": "+2/+1", "above_valence_band_eV": 2.38, "below_conduction_band_eV": 0.82}, {"charges": "+1/0", "above_valence_band_eV": null, "below_conduction_band_eV": null}], "formation_energy_with_fermi_level_at_valence_band_top_eV": {"+3": 0.4, "+2": 2.02, "+1": 4.4, "0": null}, "formation_energy_with_fermi_level_in_mid_gap_eV": 5.2, "growth_for_these_energies": {"favours_the_defect": "most", "chemical_potentials_from_elements_at_0_K_eV": {"Cr": -0.44}, "in_equilibrium_with": ["solid CrGa₄ from the Materials Project", "solid CrN from the Materials Project"]}, "unpaired_electrons": {"+3": 3, "+2": 4, "+1": 5}, "capture_of_a_carrier": {"charge_before": 2, "captures": "hole", "zero_phonon_line_eV": 1.62, "relaxation_energy_eV": 0.69, "mean_phonon_energy_meV": 67, "huang_rhys_factor": 10.2, "classical_barrier_to_nonradiative_capture_eV": 0.32, "emission_peak_if_radiative_eV": 0.93, "emission_width_at_300_K_eV": 0.54}}, "ground_state": {"method": "r²SCAN", "program": "our DFT code", "energy_above_hull_meV_per_atom": 0, "magnetic_order": "none"}, "notes_on_the_results": {"notes": ["Aligned by the mean electrostatic potential, HSE06's valence-band top lies 0.56 eV below r²SCAN's, and its conduction-band bottom 0.30 eV above r²SCAN's, whose gap is 2.34 eV with the supercell's settings. Unless it is said below, a deep level stays put while those edges move, so its depth changes by that edge's shift.", "With r²SCAN, VASP also relaxed the states that are stable or nearly so in a larger supercell, of 140 atoms whose images lie 12.2 Å apart, and corrected them likewise. That changed their energies by −0.21 eV at +3, −0.06 eV at +2 and −0.06 eV at +1. The results include those changes, while the structures, the relaxation that follows a capture and any other state's energy are the first cell's. Counting from the valence-band top, the first cell alone gave (+3/+2) at 1.47 eV; (+2/+1) at 2.39 eV; (+1/0) not settled. A still larger cell might move (+3/+2) by up to as much again, either way.", "The level (+1/0) isn't given: a further electron may well be held like the one before it, but this method can't show how deeply. It isn't known whether the defect can turn negative.", "At a charge of +3, with three unpaired electrons and 91% of the atoms' spin on one Cr, it has 6 N at 2.02 to 2.31 Å and 3 Ga at 2.34 Å. At a charge of +2, with four unpaired electrons and 89% of the atoms' spin on one Cr, it has 4 N at 2.03 to 2.32 Å and 3 Ga at 2.33 to 2.36 Å. At a charge of +1, with five unpaired electrons and 84% of the atoms' spin on one Cr, it has 3 N at 2.04 Å and 6 Ga at 2.39 to 2.43 Å.", "From its element at 0 K, whatever else that would form, it costs 0.44 eV less.", "At a charge of +2 the defect can capture a hole from the valence-band top, which frees 1.62 eV. The atoms then move, by 2.1 amu^½ Å in mass-weighted distance, and give 0.69 eV to phonons, so the emission peaks at 0.93 eV. Of that relaxation, 0.18 eV is the correction for the cell's size, mostly for the ions' polarisation beyond it. The motion and its forces are only those within the cell. By the forces that set off that motion, the phonons' mean energy is 67 meV, and so the Huang–Rhys factor is 10. That makes the band 0.51 eV wide at half its height in the cold, and 0.54 eV at 300 K. The two states' parabolas cross 0.32 eV up, which is the classical barrier to capture without light. Any error in HSE06's gap passes into these energies. Stiff modes rule the phonons' mean energy, so the Huang–Rhys factor is a lower bound. This isn't the light of a transition within Cr's own d or f shells, which wasn't calculated. In our tests in GaN, this method's emission peaks were 0.15 to 0.9 eV too low.", "Where Cr has a partly filled d or f shell, its levels are less sure, since r²SCAN misplaces such a shell. At a charge of +4 a state with four unpaired electrons lay lowest in PBEsol, but had some of its charge in a band. So the one that was kept, with two unpaired electrons, may be an excited state, and that charge more stable than it seems.", "These further numbers aren't settled. By r²SCAN's own states, at +4, +3, +2, +1 and 0, (+1/0) lies 0.43 eV inside the conduction band.", "These numbers aren't settled, and are only for information. With the Fermi level at the valence-band top, the formation energy came out at 7.57 eV or less at a charge of 0. A bound isn't a run's energy, but that of the next charge with a weakly bound carrier added.", "With the Fermi level at the valence-band top, the formation energy is 1.48 eV at a charge of +4. By these runs that charge is never stable, and in a larger cell the defect may not keep it.", "The size correction reaches 2.5 eV in the first supercell, so the energy at a charge of +3 is less sure. Only its likeliest places were calculated, so a lower one may have been missed. Only the nearest neighbours are listed, so longer bonds may be left out. HSE06 often makes so wide a gap too narrow, by a few tenths of an eV or, in the widest, by over 2 eV, so levels may lie further from one edge or both than is given, and one just inside the true gap may be missed. The edges' error also passes into the formation energies of charged states, and of those with a shallow or localised carrier.", "The functionals r²SCAN and HSE06 agree that this defect can turn positive (a donor level), and that it is stable at a charge of +3, +2, +1 and 0. A level counts here however deep it is, and needn't dope the crystal. Further charges may be stable in each. Of the levels that can be compared, (+3/+2) differs most: r²SCAN and HSE06 put it 51% and 44% of the way up their gaps, and differ by 7% of the gap. Levels that aren't settled in r²SCAN or HSE06 are left out of this comparison, and the functionals may differ more on those. These results aren't independent: the hybrid starts from r²SCAN's structures and spins and tries no other charge, and r²SCAN takes HSE06's band edges. The defect wasn't calculated in DD-RSH-CAM.", "Across a series of dopants between the atoms in this crystal, r²SCAN, HSE06 and DD-RSH-CAM mostly agree on the trend of the levels that all three give as values. Among 7 dopants, 11 pairs of those levels have the same charges and lie at least 5% of the gap apart in some functional, and all three put 10 of these pairs in the same order. That leaves out any level that one of them doesn't settle, on which they may agree less. On whether a dopant can turn positive, negative, both or neither anywhere in the gap, they agree for 10 of the 10 whose stable charges all three give."]}, "run_times": {"this_property": ["Our DFT code, r²SCAN single point (4 atoms, 245 k-points): 5 s on 4 vCPUs (AMD EPYC).", "Our DFT code, HSE06 single point (4 atoms, 245 k-points): 9 s on 16 vCPUs (AMD EPYC).", "Our DFT code, r²SCAN single point with band energies (4 atoms, 486 k-points, bands at 4 k-points): 3 s on 4 vCPUs (AMD EPYC).", "Our DFT code, r²SCAN DFPT Γ-point phonons, permittivity and Born charges with their ground state (4 atoms, 486 k-points, further k-points of its own for the field's response): 17 s on 4 vCPUs (AMD EPYC).", "pydefect, finite-size charge corrections, 33 runs: 1 to 3 s each on 4 vCPUs (AMD EPYC), summing to 72 s.", "Its runs, timed or not, include those on the perfect crystal, and any on an element, but not those behind its hull of competing phases."]}}